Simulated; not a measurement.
{"formula": "Mn3PtS8", "space_group": "R-3m", "property": "relaxed structure and formation energy", "method": {"name": "r²SCAN+rVV10", "program": "dft", "known_error": "On layered crystals in our tests, it missed measured formation enthalpies by 0.08 eV per atom and volumes by 1.9% on average. Its competing phases and elements may have used one too. Put on one zero, their energies agreed within 0.13 meV per atom in nine of ten, but about one magnetic run in fifty ended in another state."}, "notes": ["A learned potential took the relaxation's first steps, and DFT finished it. No distortion of lower symmetry was looked for, except any that an order of spins or orbitals brings, so the crystal may be unstable against one.", "The values with spin–orbit coupling rest on a further run, with no atom moved and the spins started along c. All the others leave it out.", "The hull is built from a list of measured and predicted phases of these elements, in the same method. Most of those were relaxed by a learned potential and then loosely by DFT, which in a few left the potential's cell as it was.", "In our tests the cohesive energies of 22 transition metals missed by 0.4 eV per atom on average, and a compound carries its elements' errors in proportion.", "A label such as S1 counts that element's sites, in the structure's order.", "Our list of phases has no other structure of this formula, so none was compared.", "A non-collinear magnetic order, of which none was calculated, may be lower.", "Its gap is called direct or indirect in the zone of the magnetic cell, which is twice as large as the crystal's primitive cell and folds its bands.", "Without a U, the gap in r²SCAN+rVV10 of a compound with moments on an open d shell can be several times too narrow.", "r²SCAN+rVV10 can choose the wrong magnetic order, or give one to a crystal that really has none."], "caution": "Some of these results are doubtful; see the notes after them.", "structure": {"cell": {"a": 6.764, "c": 17.201}, "sites": [["Mn", "9d", 0.5, 0, 0.5], ["Pt", "3b", 0, 0, 0.5], ["S", "6c", 0, 0, 0.2426], ["S", "18h", 0.1641, 0.8359, 0.0902]], "relaxed_in": "r²SCAN+rVV10", "before_relaxation": {"source": "a calculated one from the Alexandria database", "space_group": "C2/m", "cell": {"a": 11.799, "b": 6.816, "c": 7.525, "beta": 122.28}, "sites": [["Mn", "2a", 0, 0, 0], ["Mn", "4e", 0.25, 0.25, 0], ["Pt", "2b", 0, 0.5, 0], ["S", "4i", 0.236, 0, 0.2033], ["S", "4i", 0.2597, 0, 0.7935], ["S", "8j", 0.0146, 0.2451, 0.7935]]}}, "values": {"formation_energy_eV_per_atom": -0.687, "energy_above_hull_meV_per_atom": 23, "cohesive_energy_eV_per_atom": 4.11, "band_gap_eV": 0.72, "gap_is_direct": false, "least_direct_gap_eV": 0.88, "density_g_per_cm3": 4.51, "volume_Å3_per_atom": 18.93, "magnetic_order": "antiferromagnetic", "kind_of_order_is_decided_in_this_method": true, "net_moment_μB_per_formula_unit": 0.0, "formation_energy_with_spin_orbit_eV_per_atom": -0.689, "band_gap_with_spin_orbit_eV": 0.7, "dimensions_of_bonding": 2, "is_polar": false, "nearest_neighbours_Å": {"Mn–S": 2.34, "Pt–S": 2.38}, "neighbours": {"Mn": "6 S (4 at 2.34 and 2 at 2.35 Å) [MnS₆ octahedron]", "Pt": "6 S at 2.38 Å [PtS₆ octahedron]", "S1": "3 Mn at 2.35 Å", "S2": "2 Mn at 2.34 Å and 1 Pt at 2.38 Å"}, "shortest_distances_of_other_pairs_Å": {"Mn–Mn": 3.38, "Mn–Pt": 3.38}, "lowest_mixture_of_other_formulas": [{"formula": "MnS2", "space_group": "P-3m1", "share_of_atoms": 0.75, "formation_energy_eV_per_atom": -0.8, "structure_is_by_analogy": true}, {"formula": "PtS2", "space_group": "P-3m1", "share_of_atoms": 0.25, "formation_energy_eV_per_atom": -0.444, "structure_is_from": "the Materials Project"}], "energy_above_that_mixture_meV_per_atom": 23}, "notes_on_the_results": {"notes": ["The crystal's relaxation began in space group C2/m with 12 atoms in the primitive cell, and ended within 0.03 Å of the higher symmetry of space group R-3m.", "Through its 6 S, Mn shares edges with 4 Mn and 2 Pt. Through its 6 S, Pt shares edges with 6 Mn.", "The strongest bonds, judged by their lengths, form layers, and the shortest contact between those is S–S at 3.65 Å.", "The formation energy is relative to antiferromagnetic δ-Mn (lower in r²SCAN+rVV10 than its usual form), fcc Pt and orthorhombic S₈.", "In its magnetic order, a distortion strains the crystal by up to 0.2% and shifts atoms by up to 0.01 Å, which is averaged out in the structure that is given."]}, "run_times": {"relaxation_and_ground_state": ["The learned potential PET-OMat, first guess at the structure, which DFT may not use (12 atoms): 13 s on 4 vCPUs (AMD EPYC).", "r²SCAN+rVV10 single point (12 atoms, 45 k-points, spin-polarised): 16 s on 4 vCPUs (AMD EPYC).", "r²SCAN+rVV10 single point, 16 runs (spin-polarised): from 8 s (12 atoms, 100 k-points, light settings) to 28 s (24 atoms, 64 k-points, light settings) on 16 vCPUs (AMD EPYC), summing to 4.1 min.", "r²SCAN+rVV10 relaxation, 6 runs (spin-polarised): from 14 s (12 atoms, 180 k-points, 2 steps) to 82 s (24 atoms, 60 k-points, 7 steps) on 16 vCPUs (AMD EPYC), summing to 3.5 min.", "r²SCAN+rVV10 single point with band energies, 3 runs (24 atoms, spin-polarised): from 50 s (32 k-points, bands at 12 k-points) to 2.6 min (108 k-points, bands at 132 k-points) on 16 vCPUs (AMD EPYC), summing to 5.1 min.", "r²SCAN+rVV10+SOC single point with band energies (24 atoms, 32 k-points, bands at 12 k-points): 7.5 min on 16 vCPUs (AMD EPYC).", "Together these used 5.4 vCPU-hours."]}}